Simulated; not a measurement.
{"formula": "C16H24MnN6O10S4", "space_group": "P-1", "property": "relaxed structure and formation energy", "method": {"name": "r²SCAN+rVV10", "program": "dft", "known_error": "On molecular and organic crystals with hydrogen in our tests, none with a Hubbard U, it put 14 formation energies 0.1 eV per atom below their measured enthalpies, and made volumes 5% too small, on average. Its competing phases and elements may have used any of our builds. Put on one zero, their energies agreed within 0.13 meV per atom in nine of ten, but about one magnetic run in fifty ended in another state."}, "notes": ["The hull is built from a list of measured and predicted phases of these elements, in the same method. Most of those were relaxed by a learned potential and then loosely by DFT, which in a few left the potential's cell as it was.", "In our tests the cohesive energies of 22 transition metals missed by 0.4 eV per atom on average, and a compound carries its elements' errors in proportion.", "The formation energy leaves out zero-point energy, which matters with so much hydrogen, and in our tests those of compounds rich in N–H bonds lay 0.06 to 0.19 eV per atom below their measured enthalpies.", "The cohesive energy is relative to free atoms, and not to free molecules.", "An organic compound can lie far above the hull and still keep, since its bonds change only over high barriers.", "The groups are judged by their atoms' distances, and leave out bonds to metals.", "A label such as N1 counts that element's sites, in the structure's order.", "Our list of phases has no other structure of this formula, so none was compared.", "Without a U, the gap in r²SCAN+rVV10 of a compound with moments on an open d shell can be several times too narrow.", "r²SCAN+rVV10 can choose the wrong magnetic order, or give one to a crystal that really has none."], "caution": "Some of these results are doubtful; see the notes after them.", "values": {"formation_energy_eV_per_atom": -0.437, "energy_above_hull_meV_per_atom": 200, "cohesive_energy_eV_per_atom": 4.58, "band_gap_eV": 1.91, "gap_is_direct": true, "least_direct_gap_eV": 1.91, "density_g_per_cm3": 1.79, "volume_Å3_per_atom": 9.81, "magnetic_order": "ferromagnetic", "kind_of_order_is_decided_in_this_method": false, "net_moment_μB_per_formula_unit": 5.0, "covalent_groups_of_non_metals_per_formula_unit": {"C8H8N3O3S2": 2, "H2O": 4}, "dimensions_of_bonding": 0, "is_polar": false, "nearest_neighbours_Å": {"H–O": 0.98, "N–H": 1.01, "H–C": 1.08, "N–C": 1.28, "C–C": 1.39, "O–S": 1.46, "C–S": 1.7, "Mn–O": 2.13}, "neighbours": {"N1": "1 C at 1.28 Å and 1 N at 1.35 Å (C–N–N 116°)", "N2": "2 H at 1.01 Å (120° apart) and 1 C at 1.33 Å", "N3": "1 H at 1.03 Å, 1 C at 1.35 Å and 1 N at 1.35 Å (C–N–N 120°)", "H1, H3, H4, H5 and H8": "1 C at 1.08 to 1.09 Å", "H2": "1 O at 0.98 Å, facing 1 O at 1.80 Å (O–H···O 153°)", "H6": "1 O at 0.98 Å, facing 1 S at 2.19 Å (O–H···S 163°)", "H7": "1 O at 0.98 Å, facing 1 S at 2.26 Å (O–H···S 162°)", "H9": "1 N at 1.01 Å, facing 1 O at 2.39 Å (N–H···O 130°)", "H10": "1 O at 0.98 Å, facing 1 O at 1.70 Å (O–H···O 170°)", "H11": "1 N at 1.01 Å, facing 1 O at 1.98 Å (N–H···O 149°)", "H12": "1 N at 1.03 Å, facing 1 S at 2.40 Å (N–H···S 175°)", "Mn": "6 O (2 at 2.13, 2 at 2.15 and 2 at 2.20 Å) [MnO₆ octahedron, angles 85 to 95°]", "C1, C2, C3 and C4": "1 H at 1.08 Å and 2 C at 1.39 to 1.40 Å (C–C–C 120 to 121°)", "C5": "2 C at 1.39 and 1.41 Å (121° apart) and 1 S at 1.77 Å", "C6": "3 C (1 at 1.40, 1 at 1.41 and 1 at 1.46 Å)", "C7": "1 H at 1.09 Å, 1 N at 1.28 Å and 1 C at 1.46 Å (N–C–C 120°)", "C8": "2 N at 1.33 and 1.35 Å (118° apart) and 1 S at 1.70 Å", "O1 and O4": "2 H at 0.98 Å (107 to 111° apart) and 1 Mn at 2.13 to 2.15 Å", "O2": "1 S at 1.47 Å and 1 Mn at 2.20 Å (S–O–Mn 131°)", "O3 and O5": "1 S at 1.46 to 1.47 Å", "S1": "3 O (1 at 1.46 and 2 at 1.47 Å) and 1 C at 1.77 Å", "S2": "1 C at 1.70 Å"}, "lowest_mixture_of_other_formulas": [{"formula": "(NH4)2SO4", "space_group": "Pna2_1", "share_of_atoms": 0.43, "formation_energy_eV_per_atom": -0.92, "structure_is_from": "the Materials Project"}, {"formula": "C", "share_of_atoms": 0.246}, {"formula": "(NH4)2CO3·H2O", "space_group": "Pnma", "share_of_atoms": 0.139, "formation_energy_eV_per_atom": -0.855, "structure_is_from": "OQMD"}, {"formula": "NH4CH2O2N", "space_group": "Ibam", "share_of_atoms": 0.09, "formation_energy_eV_per_atom": -0.731, "structure_is_from": "the Materials Project"}, {"formula": "MnS2", "space_group": "P-3m1", "share_of_atoms": 0.049, "formation_energy_eV_per_atom": -0.8, "structure_is_by_analogy": true}, {"formula": "(NH4)2S", "space_group": "Fm-3m", "share_of_atoms": 0.045, "formation_energy_eV_per_atom": -0.377, "structure_is_from": "OQMD"}], "energy_above_that_mixture_meV_per_atom": 200}, "structure": {"cell": {"a": 6.591, "b": 9.559, "c": 10.65, "alpha": 63.75, "beta": 88.05, "gamma": 84.13}, "sites": [["N", "2i", 0.3363, 0.8072, 0.5836], ["N", "2i", 0.3913, 0.559, 0.8288], ["N", "2i", 0.4122, 0.6674, 0.5896], ["H", "2i", -0.0055, 0.485, 0.4041], ["H", "2i", 0.0307, 0.6956, 0.0689], ["H", "2i", 0.0615, 0.4397, 0.1947], ["H", "2i", 0.0713, 0.2629, 0.6428], ["H", "2i", 0.2149, 0.0064, 0.6647], ["H", "2i", 0.2179, 0.7056, 0.1569], ["H", "2i", 0.3368, 0.1518, 0.8587], ["H", "2i", 0.3433, 0.904, 0.3673], ["H", "2i", 0.3512, 0.6693, 0.8174], ["H", "2i", 0.3954, 0.9756, 0.8896], ["H", "2i", 0.3578, 0.4657, 0.9184], ["H", "2i", 0.445, 0.6524, 0.501], ["Mn", "1a", 0, 0, 0], ["C", "2i", 0.0589, 0.3707, 0.4166], ["C", "2i", 0.0962, 0.3466, 0.2983], ["C", "2i", 0.1017, 0.2475, 0.5487], ["C", "2i", 0.1824, 0.102, 0.5618], ["C", "2i", 0.1777, 0.2008, 0.3114], ["C", "2i", 0.2227, 0.075, 0.444], ["C", "2i", 0.307, 0.9209, 0.4605], ["C", "2i", 0.4289, 0.5395, 0.7141], ["O", "2i", 0.0814, 0.7518, 0.1169], ["O", "2i", 0.1204, 0.0508, 0.1645], ["O", "2i", 0.1512, 0.3313, 0.0395], ["O", "2i", 0.2885, 0.0478, 0.9017], ["O", "2i", 0.451, 0.1518, 0.1511], ["S", "2i", 0.2295, 0.1821, 0.1548], ["S", "2i", 0.499, 0.6383, 0.2828]], "relaxed_in": "r²SCAN+rVV10", "before_relaxation": {"source": "a measured one from the Crystallography Open Database", "space_group": "P-1", "cell": {"a": 6.81, "b": 9.55, "c": 10.79, "alpha": 64.39, "beta": 88.5, "gamma": 83.79}, "sites": [["N", "2i", 0.3342, 0.8074, 0.579], ["N", "2i", 0.3828, 0.562, 0.8197], ["N", "2i", 0.4104, 0.664, 0.5873], ["H", "2i", 0.014, 0.4679, 0.3979], ["H", "2i", 0.0585, 0.7015, 0.0637], ["H", "2i", 0.078, 0.4236, 0.2066], ["H", "2i", 0.0791, 0.2667, 0.6147], ["H", "2i", 0.209, 0.0235, 0.6401], ["H", "2i", 0.2116, 0.7095, 0.1404], ["H", "2i", 0.3157, 0.1433, 0.8637], ["H", "2i", 0.3437, 0.8975, 0.3821], ["H", "2i", 0.3452, 0.6545, 0.8118], ["H", "2i", 0.3605, 0.9911, 0.8835], ["H", "2i", 0.3919, 0.484, 0.8996], ["H", "2i", 0.4474, 0.6543, 0.5143], ["Mn", "1a", 0, 0, 0], ["C", "2i", 0.0664, 0.3694, 0.4078], ["C", "2i", 0.1053, 0.3429, 0.2938], ["C", "2i", 0.1056, 0.2491, 0.5373], ["C", "2i", 0.1835, 0.1034, 0.5523], ["C", "2i", 0.1849, 0.1967, 0.3074], ["C", "2i", 0.2252, 0.0734, 0.4382], ["C", "2i", 0.3091, 0.9167, 0.4577], ["C", "2i", 0.4263, 0.54, 0.7097], ["O", "2i", 0.1035, 0.7569, 0.0981], ["O", "2i", 0.1334, 0.0463, 0.162], ["O", "2i", 0.1673, 0.3218, 0.0406], ["O", "2i", 0.2698, 0.0559, 0.8899], ["O", "2i", 0.4517, 0.1407, 0.1562], ["S", "2i", 0.2393, 0.1753, 0.1541], ["S", "2i", 0.4972, 0.6391, 0.2831]]}}, "measured": ["Measured at an unlisted temperature: a = 6.810 Å, b = 9.550 Å, c = 10.790 Å, α = 64.39°, β = 88.50° and γ = 83.79° (Tai and Zhao, Acta Crystallographica E, 2009; COD 2223820). The relaxed volume is 4.8% smaller. In the measured cell, the relaxed fractional coordinates put every atom but H within 0.24 Å of its measured place, and every H within 0.32 Å. A measured place of H is often rough, above all where it was found with X-rays, which hardly see H and put it too near the atom that it is bonded to."], "notes_on_the_results": {"notes": ["DFT reaches this structure both by itself and after a learned potential has taken the relaxation's first steps. No distortion of lower symmetry was looked for, except any that an order of spins or orbitals brings, so the crystal may be unstable against one.", "The lowest orders that were compared lie within 1 meV per magnetic atom of each other, so in this method the crystal would order only below about 10 K, if at all, unless other pairs of spins couple more strongly.", "Through its 6 O, Mn shares corners with 2 S. Through its 3 O, S1 shares a corner with 1 Mn. That count leaves out N and C.", "The strongest bonds, judged by their lengths, form separate MnC₁₆O₁₀N₆H₂₄S₄ groups, and the shortest contact between those is H–O at 1.70 Å. Between atoms other than H it is O–O at 2.67 Å.", "The formation energy is relative to N₂ molecules, H₂ molecules, antiferromagnetic δ-Mn (lower in r²SCAN+rVV10 than its usual form), graphite, O₂ molecules and orthorhombic S₈.", "The magnetic order is undecided, since the lowest states are too close to rank with confidence.", "The band gap is direct, at a point near k = (0.17, 0.39, 0.5). Both edges of the gap belong to the majority spin. The valence bands are as high at Γ, to within 0.01 eV. Here k is in the reciprocal axes of the conventional cell."]}, "run_times": {"relaxation_and_ground_state": ["The learned potential PET-OMat, first guess at the structure, which DFT may not use (61 atoms): 41 s on 4 vCPUs (AMD EPYC).", "r²SCAN+rVV10 single point, 18 runs (spin-polarised): from 18 s (122 atoms, 12 k-points, light settings) to 2.4 min (61 atoms, 72 k-points) on 16 vCPUs (Intel Xeon), summing to 12 min.", "r²SCAN+rVV10 relaxation, 6 runs (spin-polarised): from 28 s (61 atoms, 24 k-points, 2 steps) to 2.3 min (122 atoms, 36 k-points, 2 steps) on 16 vCPUs (Intel Xeon), summing to 7.9 min.", "r²SCAN+rVV10 single point with band energies, 2 runs (61 atoms, 72 k-points, spin-polarised): 2.5 min (bands at 61 k-points) and 3.4 min (bands at 80 k-points) on 16 vCPUs (Intel Xeon).", "Together these used 6.8 vCPU-hours."]}}